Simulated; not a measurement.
{"formula": "Fe2CoGa", "space_group": "F-43m", "property": "surface energy and work function", "of": {"face": "(1 0 0)", "terminations": ["half a plane of FeCo, with FeGa at 1.43 Å beneath it as cut", "half a plane of FeCo, with FeGa at 1.43 Å beneath it as cut"]}, "method": {"name": "r²SCAN on a slab", "program": "dft", "known_error": "In our r²SCAN tests on four faces of Fe and Ni, work functions were 0.25 to 1.0 eV too low, and Fe's mean surface energy matched measurement; other magnets' are untested."}, "notes": ["The slab was started in the crystal's magnetic order, and no other was tried at the face.", "The surface stress is rough: in our test on one face of a metal, it went from 0.8 to 1.9 N/m with the mesh and the thickness.", "The moments are sizes, for each element's outermost atoms, however deep those lie. Each is within a sphere whose radius is about 0.4 of its atom's shortest bond, so a change in that bond at the face changes the value by that alone.", "The cut leaves half of one plane on each side, and a face that ends in a whole plane can have very different values.", "The cut breaks 36.6 Fe–Co (2.48 to 2.86 Å), 24.4 Fe–Ga (2.48 to 2.86 Å), 12.2 Co–Ga (2.48 Å) and 12.2 Fe–Fe (2.48 Å) bonds per nm², for the two new faces together.", "The slab's two sides end in the same planes, but their atoms may lie differently, so its energy and stress are their means, and any pair of numbers has one for each.", "The slab is bare and stoichiometric. A learned potential (PET-OMat) chose its cut and starting positions, from which r²SCAN relaxed it, with its middle held. A reconstruction may have been missed, and no other thickness was tried.", "The remaining notes are on the crystal's structure and ground state.", "r²SCAN puts the magnetic metals Cr, Fe and Co too low in energy beside many of their compounds, so one that has been made can seem unstable, most of all where that element is among its competing phases.", "r²SCAN can give a metal moments that are too large, or that the real one lacks, and can choose the wrong order."], "caution": "Some of these results are doubtful; see the notes after them.", "structure": {"cell": {"a": 5.728}, "sites": [["Fe", "4a", 0, 0, 0], ["Fe", "4c", 0.25, 0.25, 0.25], ["Co", "4b", 0.5, 0.5, 0.5], ["Ga", "4d", 0.75, 0.75, 0.75]], "relaxed_in": "r²SCAN", "starting_structure": "a calculated one from the Materials Project", "slab": {"atoms": 32, "thickness_A": 11.5, "surface_cell": {"a": 4.05, "b": 8.1, "gamma": 90.0}}}, "values": {"mean_surface_energy_J_per_m2": 2.26, "work_function_eV": [4.49, 4.07], "mean_tensile_surface_stress_averaged_over_directions_N_per_m": 1.0, "outer_atoms_move_out_from_slab_middle_A": [{"Fe": -0.4, "Co": -0.25}, {"Fe": -0.01, "Co": -0.26}], "moment_within_spheres_of_topmost_atoms_μB": [{"Fe": 2.98, "Co": 1.79}, {"Fe": 3.02, "Co": 1.86}], "their_moment_within_spheres_in_the_crystal_μB": [{"Fe": 2.51, "Co": 1.54}, {"Fe": 2.51, "Co": 1.54}]}, "ground_state": {"method": "r²SCAN", "program": "dft", "energy_above_hull_meV_per_atom": 69, "magnetic_order": "ferromagnetic"}, "notes_on_the_results": {"notes": ["Relaxing moves Ga atoms by up to 1.2 Å, so the values are of a face that has rearranged, and may no longer end as it was cut.", "Another cut of this face gives 2.16 J/m², as the mean of its two sides.", "Another cut of this face gives 2.27 J/m²."]}, "run_times": {"this_property": ["The learned potential PET-OMat, first guess at the structure, which DFT may not use (4 atoms): 8 s on 4 vCPUs (Intel Xeon).", "The learned potential PET-OMat, screening and relaxations of candidate slabs, 3 runs (at most 96 atoms): from 29 s (1 face) to 72 s (7 faces) on 16 vCPUs, summing to 2.2 min.", "r²SCAN relaxation in a fixed cell (24 atoms, 63 k-points, spin-polarised, cell with vacuum, 5 steps): 1.8 min on 16 vCPUs (Intel Xeon).", "r²SCAN single point (24 atoms, 140 k-points, spin-polarised, cell with vacuum): 3.0 min on 16 vCPUs (Intel Xeon).", "r²SCAN single point (4 atoms, 4,480 k-points, spin-polarised): 5.9 min on 4 vCPUs (AMD EPYC 7R43).", "r²SCAN single point (8 atoms, 2,240 k-points, spin-polarised): 7 s on one H100 GPU.", "r²SCAN relaxation in a fixed cell, 5 runs (spin-polarised, cell with vacuum): from 54 s (16 atoms, 81 k-points, 5 steps) to 7.0 min (32 atoms, 54 k-points, 6 steps) on 16 vCPUs, summing to 14 min.", "r²SCAN single point, 7 runs (spin-polarised): from 44 s (16 atoms, 196 k-points, cell with vacuum) to 6.4 min (32 atoms, 98 k-points, cell with vacuum) on 16 vCPUs, summing to 15 min.", "r²SCAN single point, 2 runs (4 atoms, spin-polarised): 3.2 min (3,920 k-points) and 3.7 min (4,508 k-points) on 4 vCPUs (Intel Xeon).", "Together these used 10 vCPU-hours and 7 s of an H100.", "These runs were for 6 cuts of its faces together."]}}